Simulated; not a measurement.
{"formula": "HoPt2", "space_group": "Fd-3m", "property": "relaxed structure and ground state", "method": {"name": "optB86b-vdW", "program": "VASP 6.6.1", "in_general": "The crystal is relaxed with density functional theory in VASP, a plane-wave PAW code, using optB86b-vdW, a nonlocal van der Waals functional, with spin. DFT starts from a learned potential's guess (PET-MAD or PET-OMat) where that lies near the starting structure, and from the starting structure too where the guess goes far. A few collinear magnetic orders are tried wherever a moment survives, and the relaxation keeps the starting symmetry unless such an order lowers it. All this is at 0 K, for perfectly ordered crystals, without zero-point energy, spin–orbit coupling or a Hubbard U. VASP gives the energies, forces and stresses, and our own optimiser moves the atoms and the cell, with the stress corrected for the finite cutoff.", "caveats": ["Holding 4f in the core can leave false steps in formation energy against La and Lu, which keep it in the valence. We haven't measured them in optB86b-vdW. A frozen 4f shell overstates the lanthanides' contraction. In our r²SCAN tests against measured cells, insulators' volumes were typically 2% too large with Pr or Nd and 1 to 2% too small with Dy to Tm, against 0.5% too large with Y, La or Lu.", "Our PAW files hold the 4f electrons of Ho in the core, as those of a trivalent ion, so its 4f moments and levels are left out unless a method treats that shell by name."]}, "notes": ["Ho is calculated as trivalent, with its 4f electrons held in the core, so their moment and levels are left out.", "Holding 4f in the core can leave false steps in formation energy against La and Lu, which keep it in the valence. We haven't measured them in optB86b-vdW. A frozen 4f shell overstates the lanthanides' contraction. In our r²SCAN tests against measured cells, insulators' volumes were typically 2% too large with Pr or Nd and 1 to 2% too small with Dy to Tm, against 0.5% too large with Y, La or Lu."], "values": {"volume_Å3_per_atom": 18.4, "density_g_per_cm3": 16.7, "formation_energy_eV_per_atom": -1.13, "band_gap_eV": 0.0, "magnetic_order_without_4f_moments": "none"}, "structure": {"origin_choice": 2, "cell": {"a": 7.615}, "sites": [["Ho", "8a", 0.125, 0.125, 0.125], ["Pt", "16d", 0.5, 0.5, 0.5]], "relaxed_in": "optB86b-vdW", "starting_structure": "a measured one from the Crystallography Open Database", "before_relaxation": {"space_group": "Fd-3m", "origin_choice": 2, "cell": {"a": 7.586}, "sites": [["Ho", "8a", 0.125, 0.125, 0.125], ["Pt", "16d", 0.5, 0.5, 0.5]]}}, "measured": ["Measured at an unlisted temperature: a = 7.586 Å (Transactions of the Metallurgical Society of AIME 236, 1509, 1966; COD 1537883). The relaxed volume is 1.1% larger."], "notes_on_the_results": {"notes": ["Relaxed HoPt₂: space group Fd-3m, 6 atoms in the primitive cell, 18.40 Å³ per atom, 16.70 g/cm³", "Neighbours: Ho has 12 Pt at 3.16 Å and 4 Ho at 3.30 Å. Pt has 6 Pt at 2.69 Å and 6 Ho at 3.16 Å [icosahedron].", "Formation energy: −1.130 eV per atom, from hcp Ho (space group P6_3/mmc) and fcc Pt (space group Fm-3m).", "Magnetism: no moments. No lower state came from starting with parallel spins. Ho's 4f moment is left out, since its 4f electrons are held in the core.", "Band gap (optB86b-vdW): none, so it is a metal. The density of states at the Fermi level, averaged over about 0.1 eV, is 0.55 per eV per atom."]}, "run_times": {"this_calculation": ["The learned potential PET-OMat, first guess at the structure, which DFT may not use (6 atoms): 7 s on 4 vCPUs (AMD EPYC).", "VASP, optB86b-vdW single point, 4 runs (6 atoms): from 20 s (6×6×6 k-mesh, light settings) to 44 s (6×6×6 k-mesh, spin-polarised, light settings) on 16 vCPUs, summing to 2.1 min.", "The learned potential PET-OMat, finite-difference Hessian to precondition DFT's relaxation (6 atoms): 7 s on 4 vCPUs (AMD EPYC).", "VASP, optB86b-vdW relaxation (6 atoms, 6×6×6 k-mesh, 2 steps): 44 s on 16 vCPUs (AMD EPYC).", "VASP, optB86b-vdW single point with band energies (6 atoms, 432 k-points, bands at 45 k-points): 54 s on 16 vCPUs (AMD EPYC).", "Together these used 60 vCPU-minutes."]}}